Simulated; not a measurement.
{"formula": "Y5Sb4Se", "space_group": "Immm", "property": "orbital make-up of the electronic states", "method": {"name": "r²SCAN+rVV10, with Löwdin's projections of the states", "program": "our DFT code", "known_error": "In our tests on 61 crystals, our DFT code and VASP agreed within 0.05 eV on a centre and 1 point on a share nine times in ten, but another choice of orbitals often changes a share by 10 to 60% of itself, and typically moves a centre by 0.1 eV, or by 0.3 for an early metal's d and 0.7 for a metal's p."}, "notes": ["Our DFT code projects the states on free atoms' orbitals, made orthogonal by Löwdin's method, and our own script averages over energy, so counts and shares are approximate.", "A shell's centre is the mean energy of the middle 80% of its filled states, over all its element's atoms, and its marks are the means around their 10% and 90% points. Its count includes its share of the bonds, so a formally empty shell has one too.", "Energies are from the Fermi level, and states are counted down to −17 eV. A shell may have gaps between its marks, so its centre is a mean and needn't be a level. Weight in a distant band can pull a mark far out, and the centre too.", "Densities of states are of both spins, and are converged to about 5%, except beside narrow peaks and in dips. Those at the Fermi level are averaged over about 0.1 eV, so beside a steep edge they take in its tail.", "The rest of the states lies in shells that aren't named, such as most elements' outer s, or in no orbital, as between the atoms. Most metals' empty p shells aren't projected on, so their neighbours' counts and shares take in part of that weight.", "The d shell of Y is wide enough to take in part of the neighbours' states, so its weight in the filled states and at the Fermi level can be too high.", "These states are calculated without spin–orbit coupling, which would split Sb 5p and Se 4p."], "values": {"filled_shells": {"Y 4d": {"electrons_per_atom": 2.0, "centre_eV": -3.17, "lower_mark_eV": null, "upper_mark_eV": -1.1}, "Sb 5s": {"electrons_per_atom": 1.5, "centre_eV": -9.66, "lower_mark_eV": -10.2, "upper_mark_eV": -8.9}, "Sb 5p": {"electrons_per_atom": 3.9, "centre_eV": -2.77, "lower_mark_eV": -4.2, "upper_mark_eV": -1.7}, "Se 4p": {"electrons_per_atom": 4.7, "centre_eV": -4.65, "lower_mark_eV": -5.3, "upper_mark_eV": -3.2}}, "states_at_the_fermi_level_per_eV_per_atom": 0.22, "mean_states_per_eV_per_atom_in_ranges_from_the_fermi_level": {"−1.5 to 0 eV": 0.15, "−0.3 to 0 eV": 0.18, "0 to 0.3 eV": 0.25, "0 to 1.5 eV": 0.49}, "shares_at_the_fermi_level_percent": {"Y 4d": 79, "Sb 5p": 14, "Se 4p": 2, "the rest": 5}, "states_at_the_fermi_level_per_eV_per_atom_of_its_element": {"Y 4d": 0.35, "Sb 5s": 0.002, "Sb 5p": 0.076, "Se 4p": 0.035}}, "structure": {"cell": {"a": 4.316, "b": 6.107, "c": 21.553}, "sites": [["Y", "2a", 0, 0, 0], ["Y", "4i", 0, 0, 0.2009], ["Y", "4i", 0, 0, 0.4028], ["Sb", "4j", 0.5, 0, 0.0991], ["Sb", "4j", 0.5, 0, 0.3027], ["Se", "2d", 0.5, 0, 0.5]], "relaxed_in": "r²SCAN+rVV10", "starting_structure": "a calculated one from the Alexandria database"}, "ground_state": {"method": "r²SCAN+rVV10", "program": "our DFT code", "energy_above_hull_meV_per_atom": 4, "magnetic_order": "none"}, "notes_on_the_results": {"notes": ["Part of Y 4d lies far down, among the s bands, which pull its lower mark down to −8.2 eV, so that isn't given as a value.", "Within 1.5 eV of the Fermi level the density of states, per eV and atom and averaged over about 0.1 eV, is highest (0.84) at the upper end of that range. Within 1.5 eV of the Fermi level it is lowest (0.090) at −0.75 eV."]}, "run_times": {"this_property": ["Our DFT code, r²SCAN+rVV10 single point with density of states (10 atoms, 9×9×9 k-mesh, 16×16×16 k-mesh for the density of states): 91 s on 16 vCPUs (AMD EPYC)."]}}